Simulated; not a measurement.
{"formula": "SiC", "space_group": "P6_3mc", "property": "doping limits", "method": {"name": "r²SCAN supercells of the charged native defects, at one k-point, corrected for their size, and set against HSE06's band edges, with the energies of some that come near setting a limit from a larger supercell of 228 atoms", "program": "VASP 6.6.1, with our DFT code for the band edges and the permittivity, and pydefect 0.10.1 for the correction", "known_error": "Where two crystals' limits differed by 0.75 eV or more, the one with the lower value had reached the higher measured carrier density in 26 of 26 p-type pairs, mostly against three oxides, and 36 of 47 n-type ones, and in wide gaps the limits can be too hopeful by 0.7 eV or more."}, "notes": ["A limit is the Fermi level at which the first of these native defects costs nothing, and says nothing of whether a dopant dissolves or is shallow.", "The remaining notes are on the crystal's structure and ground state.", "The gap in r²SCAN is typically 20 to 30% too narrow, by our tests."], "caution": "The crystal's structure or ground state is in some doubt; see the notes after the results.", "values": {"host_band_gap_eV": 2.92, "p_type_limit_above_valence_band_eV": -0.66, "n_type_limit_below_conduction_band_eV": -1.55, "growth_for_these_limits": "the best for each doping"}, "structure": {"cell": {"a": 3.078, "c": 15.106}, "sites": [["Si", "2a", 0, 0, 0], ["Si", "2b", "1/3", "2/3", 0.1668], ["Si", "2b", "1/3", "2/3", 0.8333], ["C", "2a", 0, 0, 0.3746], ["C", "2b", "1/3", "2/3", 0.0418], ["C", "2b", "1/3", "2/3", 0.7083]], "relaxed_in": "r²SCAN", "starting_structure": "a measured one from the Crystallography Open Database"}, "ground_state": {"method": "r²SCAN", "program": "our DFT code", "energy_above_hull_meV_per_atom": 0, "magnetic_order": "none"}, "notes_on_the_results": {"notes": ["The limits are from vacancies of Si and C; interstitial Si and C. Net charges are in brackets, with any spin. With its electrons paired, each is taken at its usual charges, or, if it has none, at growing charges of both signs, up to one that is too great for it, and beyond 4 only as far as its ions' full charges lead. Unpaired electrons are tried where one of those states has a level for them. A listed state needn't be the defect's stable one anywhere in the gap, and at a high charge may include carriers that the host traps beside it. The supercell has 108 atoms, and its images lie 9.2 Å apart. There, at one mean-value k-point, away from Γ, VASP relaxed 84 defect structures with PBEsol, and then, with r²SCAN, each defect's best at each charge that it held. A relaxation stops, often at its first step in the second functional, once it is predicted to gain under 4 meV more in the first or 8 meV in the second, and that gain is counted. One that runs out of steps may have up to 50 meV left. The size correction (after Kumagai and Oba) uses a static permittivity of 9.8 to 10.2 by axis.", "Aligned by the mean electrostatic potential, HSE06's valence-band top lies 0.49 eV below r²SCAN's, and its conduction-band bottom 0.03 eV above r²SCAN's, whose gap is 2.40 eV with the supercell's settings. The chemical potentials are bounded by the crystal's competing phases, calculated in our DFT code with r²SCAN at 0 K. Any lower form of its own formula is ignored.", "With r²SCAN, VASP also relaxed the defects that come within 0.2 eV of setting a limit in a larger supercell, of 228 atoms whose images lie 13.4 Å apart, and corrected them likewise. That changed their energies by +0.17 eV for the C vacancy (2+), −0.12 eV for interstitial Si (4+) and −0.19 eV for the Si vacancy (4−). The results include those changes, while the structures and the other defects' energies are the first cell's. The first cell alone gave a p-type limit of −0.57 eV and an n-type limit of −1.60 eV. In our tests, doubling the cell once more moved such defects' pinning levels by 0.03 eV on average, either way, and by 0.16 at most.", "p-type limit: −0.66 eV, counted from the valence-band top into the gap, and so inside the band. Only with the Fermi level there would the C vacancy (2+) cost nothing. This is in the growth that favours p-type doping most, with chemical potentials, counted from the elements at 0 K, of −0.60 eV for Si and 0.00 eV for C, in equilibrium with elemental C.", "In that growth, with the Fermi level at the valence-band top, the formation energies, in the order in which the donors would pin it, are 1.31 eV for the C vacancy (2+), 2.98 eV for interstitial Si (4+), 4.19 eV for interstitial C (4+), 4.43 eV for interstitial C (3+, spin 1/2), 4.56 eV for interstitial Si (3+, spin 1/2), 3.79 eV for interstitial C (2+), 2.83 eV for the C vacancy (+, spin 1/2) and 4.85 eV for interstitial C (+, spin 1/2). Where a defect costs more at a greater charge, by these energies it never takes that charge with the Fermi level in the gap. Around the C vacancy (2+), its 4 nearest Si (at first 1.89 Å away) move about 0.15 Å outwards.", "n-type limit: −1.55 eV, counted from the conduction-band bottom into the gap, and so inside the band. Only with the Fermi level there would the Si vacancy (4−) cost nothing. This is in the growth that favours n-type doping most, with chemical potentials, counted from the elements at 0 K, of 0.00 eV for Si and −0.60 eV for C, in equilibrium with elemental Si.", "In that growth, with the Fermi level at the conduction-band bottom, the formation energies, in the order in which the acceptors would pin it, are 6.21 eV for the Si vacancy (4−), 5.61 eV for the Si vacancy (3−, spin 1/2), 4.05 eV for the C vacancy (2−), 7.36 eV for interstitial C (2−), 4.05 eV for the C vacancy (−, spin 1/2) and 7.10 eV for interstitial C (−, spin 1/2). Where a defect costs more at a greater charge, by these energies it never takes that charge with the Fermi level in the gap. Around the Si vacancy (4−), its 4 nearest C (at first 1.89 Å away) move about 0.15 Å outwards.", "HSE06 often falls short in a gap this wide. DD-RSH-CAM, a hybrid whose exact exchange follows the crystal's screening in r²SCAN, puts the band edges 3.1 eV apart, by our DFT code and without spin–orbit coupling. With its edges in place of HSE06's, the same defects would give a p-type limit of −0.60 eV and an n-type limit of −1.38 eV. In our tests on four oxides and nitrides, published n-type limits lay within about 0.2 eV of DD-RSH-CAM's, and three p-type ones between the two hybrids'.", "The C vacancy (4+) and the C vacancy (3+) are left out, since each doesn't hold that charge here, and takes electrons from the valence band or from distant atoms. The C vacancy (4−), the C vacancy (3−), interstitial C (4−) and interstitial C (3−) are left out, since each doesn't hold that charge here, and gives electrons to the conduction band or to distant atoms. Whether a defect holds a charge was tested only in PBEsol or r²SCAN, so a state that is left out might be held with the Fermi level between r²SCAN's band edge and HSE06's. The p-type limit lies beyond r²SCAN's own band edge, so such a state could pin the Fermi level sooner. Far inside a band, a charge state that wasn't calculated can form first. So may one that the defect doesn't hold at the band's edge. Such a limit can therefore be too hopeful, by up to about 1 eV.", "The remaining notes are on the crystal's structure and ground state.", "One structure of this formula that might lie lower, SiC (a second form in space group R3m, with 98 atoms in its primitive cell), went uncalculated, so the energy above the hull may be too low."]}, "run_times": {"this_property": ["Our DFT code, r²SCAN single point (12 atoms, 128 k-points): 3 s on 4 vCPUs (AMD EPYC).", "Our DFT code, HSE06 single point (12 atoms, 128 k-points): 12 s on 16 vCPUs (AMD EPYC).", "Our DFT code, r²SCAN single point with band energies (12 atoms, 200 k-points, bands at 4 k-points): 6 s on 4 vCPUs (AMD EPYC).", "Our DFT code, r²SCAN DFPT Γ-point phonons, permittivity and Born charges with their ground state (12 atoms, 128 k-points, 128-point k-mesh for the density and further k-points of its own for the field's response): 23 s on 16 vCPUs (AMD EPYC).", "pydefect, finite-size charge corrections, 101 runs: 1 to 5 s each on 4 vCPUs, summing to 5.2 min.", "Our DFT code, r²SCAN DFPT permittivity and Born charges with their ground state (12 atoms, 128 k-points, 128-point k-mesh for the density and further k-points of its own for the field's response): 18 s on 4 vCPUs (AMD EPYC 9R45).", "Our DFT code, RPA@r²SCAN dielectric matrix at one q-point with its ground state (12 atoms, 9 k-points, 1,113 empty bands, 150 eV screening cutoff): 16 s on 16 vCPUs (AMD EPYC).", "Our DFT code, DD-RSH-CAM single point (12 atoms, 128 k-points): 10 s on 16 vCPUs (AMD EPYC).", "Its runs, timed or not, include those on the perfect crystal, and any on an element, but not those behind its hull of competing phases."]}}